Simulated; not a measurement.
{"formula": "Sc2NiPd", "space_group": "P4/mmm", "property": "relaxed structure and formation energy", "method": {"name": "r²SCAN", "program": "dft", "known_error": "On alloys and other crystals with few anions or none in our tests, it missed measured formation enthalpies by 0.05 eV per atom and volumes by 1.5% on average. Its competing phases and elements may have used any of our builds. Put on one zero, their energies agreed within 0.13 meV per atom in nine of ten, but about one magnetic run in fifty ended in another state."}, "notes": ["A learned potential took the relaxation's first steps, and DFT finished it. No distortion of lower symmetry was looked for, except any that an order of spins or orbitals brings, so the crystal may be unstable against one.", "The hull is built from a list of measured and predicted phases of these elements, in the same method. Most of those were relaxed by a learned potential and then loosely by DFT, which in a few left the potential's cell as it was.", "In our tests the cohesive energies of 22 transition metals missed by 0.4 eV per atom on average, and a compound carries its elements' errors in proportion.", "The states at the Fermi level are averaged over about 0.1 eV.", "The formation energy is relative to hcp Sc (ferromagnetic in r²SCAN, unlike the real metal; the moments lower that metal by about 40 meV per Sc atom), ferromagnetic fcc Ni and fcc Pd (ferromagnetic in r²SCAN, unlike the real metal; the moments lower that metal by about 10 meV per Pd atom)."], "caution": "Some of these results are doubtful; see the notes after them.", "structure": {"cell": {"a": 3.208, "c": 6.499}, "sites": [["Sc", "2g", 0, 0, 0.2374], ["Ni", "1c", 0.5, 0.5, 0], ["Pd", "1d", 0.5, 0.5, 0.5]], "relaxed_in": "r²SCAN", "before_relaxation": {"source": "a calculated one from the Alexandria database", "space_group": "P4/mmm", "cell": {"a": 3.267, "c": 6.406}, "sites": [["Sc", "2g", 0, 0, 0.2377], ["Ni", "1c", 0.5, 0.5, 0], ["Pd", "1d", 0.5, 0.5, 0.5]]}}, "values": {"formation_energy_eV_per_atom": -0.686, "energy_above_hull_meV_per_atom": 1, "cohesive_energy_eV_per_atom": 4.89, "band_gap_eV": 0.0, "states_at_fermi_level_per_eV_per_atom": 0.61, "unenhanced_sommerfeld_coefficient_mJ_per_K2_per_mol_of_atoms": 1.45, "density_g_per_cm3": 6.33, "volume_Å3_per_atom": 16.72, "magnetic_order": "none", "dimensions_of_bonding": 3, "is_polar": false, "nearest_neighbours_Å": {"Sc–Ni": 2.74, "Sc–Pd": 2.84}, "neighbours": {"Sc": "4 Ni at 2.74 Å, 4 Pd at 2.84 Å and 6 Sc (1 at 3.09, 4 at 3.21 and 1 at 3.41 Å)", "Ni": "8 Sc at 2.74 Å, 4 Ni at 3.21 Å and 2 Pd at 3.25 Å", "Pd": "8 Sc at 2.84 Å, 4 Pd at 3.21 Å and 2 Ni at 3.25 Å"}, "lowest_mixture_of_other_formulas": [{"formula": "ScNi", "space_group": "Pm-3m", "share_of_atoms": 0.5, "formation_energy_eV_per_atom": -0.466, "structure_is_from": "the Materials Project"}, {"formula": "ScPd", "space_group": "Pm-3m", "share_of_atoms": 0.5, "formation_energy_eV_per_atom": -0.908, "structure_is_from": "the Materials Project"}], "energy_above_that_mixture_meV_per_atom": 1}, "notes_on_the_results": {"notes": ["Learned potentials relaxed some other structures of this formula and put them higher, and DFT didn't calculate them, so one may still be lower. The nearest is in space group Fm-3m, and is estimated to lie about 20 meV per atom higher.", "The relaxed crystal is itself among the listed phases, one from Alexandria.", "No lower state came from starting with parallel or opposed spins. The first, coarse run had moments, which died in the relaxation."]}, "run_times": {"relaxation_and_ground_state": ["The learned potential PET-OMat, first guess at the structure, which DFT may not use (4 atoms): 12 s on 4 vCPUs (AMD EPYC).", "r²SCAN single point, 16 runs: from 6 s (4 atoms, 128 k-points, spin-polarised) to 21 s (8 atoms, 256 k-points, spin-polarised, light settings) on 4 vCPUs (AMD EPYC), summing to 3.0 min.", "r²SCAN relaxation, 2 runs (4 atoms, 512 k-points, spin-polarised): 17 s (4 steps) and 19 s (5 steps) on 4 vCPUs (AMD EPYC).", "r²SCAN relaxation (4 atoms, 3,150 k-points, 5 steps): 11 s on 16 vCPUs (AMD EPYC).", "r²SCAN single point with band energies (4 atoms, 648 k-points, bands at 277 k-points): 9 s on 4 vCPUs (AMD EPYC).", "Together these used 19 vCPU-minutes."]}}